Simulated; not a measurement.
{"formula": "YFe2Si2B", "space_group": "P4/mmm", "property": "magnetic moments under pressure", "method": {"name": "r²SCAN, from cells of slightly less and more volume with the shape and atoms relaxed, at 0 K", "program": "dft", "known_error": "In our tests of r²SCAN on three strongly magnetic metals, the net moment's fall with pressure was within 12% of the measured one in two of them, but three times too small in YFe₂, and in 29 crystals whose d ln m/d ln V was 1 or more, another meta-GGA found no magnetic order in half, and typically differed by a factor of two in the rest."}, "notes": ["The remaining notes are on the crystal's structure and ground state.", "r²SCAN puts the magnetic metals Cr, Fe and Co too low in energy beside many of their compounds, so one that has been made can seem unstable, most of all where that element is among its competing phases.", "r²SCAN can give a metal moments that are too large, or that the real one lacks, and can choose the wrong order."], "structure": {"cell": {"a": 3.956, "c": 5.169}, "sites": [["Y", "1a", 0, 0, 0], ["Fe", "2e", 0, 0.5, 0.5], ["Si", "2h", 0.5, 0.5, 0.2326], ["B", "1b", 0, 0, 0.5]], "relaxed_in": "r²SCAN", "starting_structure": "a calculated one from the Alexandria database"}, "values": {"log_moment_slope_with_log_volume": 1.52, "hydrostatic_bulk_modulus_GPa": 147}, "ground_state": {"method": "r²SCAN", "program": "dft", "energy_above_hull_meV_per_atom": 80, "magnetic_order": "ferromagnetic"}, "notes_on_the_results": {"notes": ["With 2% less and more volume (steps of 0.02 in ln V), and the shape and atoms relaxed, in the same magnetic order, the pressure changes by +3.09 and −2.80 GPa, which is a bulk modulus of 147 GPa. Each 1% of volume changes a by 0.33% and c by 0.34%.", "The integral of the spin density's size, which is 0.71 μB per atom, changes by −2.97% when squeezed and by +3.12% when stretched, so d ln m/d ln V is 1.52. The net moment changes by −0.079 and +0.088 μB per formula unit."]}, "run_times": {"this_property": ["r²SCAN relaxation in a fixed cell, 5 runs (6 atoms, 1,134 k-points, spin-polarised): from 9 s (3 steps) to 16 s (2 steps) on 16 vCPUs, summing to 62 s."]}}